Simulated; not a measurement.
{"molecule": "Ge(OH)(OtBu)", "what": "The cross section and rate for the ionisation of (tert-butoxo)(hydroxo)germanium by electrons, with its polarisability, in the gas", "formula": "C4H10GeO2", "ligands": {"OH": "hydroxo", "OtBu": "tert-butoxo"}, "about": "Each species is calculated as one molecule in vacuum, in its lowest form found. Molecules are chosen to fill series, and some have never been made.", "series": ["The ions of M(OH)(OtBu), in the gas", "The ions of Ge(OH)X, in the gas"], "method": {"structure": "The lowest form found of the neutral, a singlet, from starts that the learned potential OrbMol-v2 proposed. It was relaxed in ωB97X-D3(BJ), in PySCF.", "cross_section": "The binary-encounter-Bethe (BEB) model of Kim and Rudd (Phys. Rev. A 50, 3954), a formula with no fitted constant, on the binding and kinetic energies of Hartree–Fock orbitals from PySCF 2.15.1. Those are in def2-TZVP. The level with the largest share (92%) of the orbital that ωB97X-D3(BJ)'s ion lacks is moved to ωB97M-V's vertical ionisation energy, as is any that lies above that, and the others keep Hartree–Fock's energies, which are often too deep. The rates depend strongly on those levels, so they're rougher than the peak. It's the total over all the ions that a collision gives, but leaves out excitation followed by autoionisation. Orbitals of like energies are listed together. Atoms beyond Ne have that basis uncontracted, and SBKJC core potentials, after Huo and Kim (Chem. Phys. Lett. 319, 576). Ionisation from those cores is left out.", "on_G₀W₀'s_levels": "The same sum, on ωB97X-D3(BJ)'s orbitals in that basis, with their binding energies from PySCF's G₀W₀ (density-fitted, by analytic continuation), and with no level moved. Each estimates a band of the photoelectron spectrum, without spin–orbit coupling, though beyond about 20 eV a real band often breaks up into satellites. Levels that DFT puts deeper than 40 eV only keep DFT's energies, and are marked so. A level's make-up is Löwdin's, in the free atoms' orbitals.", "dipole_and_polarisability": "ωB97M-V without its VV10 term, in PySCF, with all electrons in x2c-TZVPPall and diffuse functions. The polarisability is the electronic part alone, from the dipole in small static fields."}, "checks_against_measurements": ["On 13 measured peak cross sections of main-group molecules (etchants, CO2 and halides of Si, Ga, Ge and Sn), BEB on Hartree–Fock's levels is off by a mean of 1.54 Å² (20.6%), and it misses the limits that were set beforehand (20% in values, 50% in their differences, and 85% of those with the right sign). Its mean signed error is -9.8%, and its largest is 3.71 Å². Its differences between related molecules are 38% off, and 10 of the 11 that are clearly not zero have the right sign. On those 13, BEB on G₀W₀'s levels is off by 22.7%, and misses the limits too. On 7 more (alcohols, oxides of nitrogen and C2H2), which are too few to judge, the two are off by 12.5% and 20.6%, or 16.1% and 19.5% with a rough value for SiMe4.", "The rates, and the cross sections away from the peak, aren't checked.", "On 240 measured photoelectron bands up to 20 eV, of 50 small closed-shell molecules with no metal (matched in order), G₀W₀ is off by a mean of 0.24 eV (1.6%) and at most 1.0 eV, which passes the limit of 3% that was set beforehand. On 58 measured first bands of closed shells, many with heavy atoms, G₀W₀ is off by a mean of 0.15 eV (1.3%) and at most 0.5 eV, which passes the limit of 3% that was set beforehand. Radicals' aren't checked.", "On 16 measured polarisabilities (of hydrides, halides, three metallocenes and OsO4), ωB97M-V is off by a mean of 0.31 Å³ (3.6%), which passes the limit of 6% that was set beforehand, as do its trends. It had no case like this one, so this counts as unchecked."], "vertical_ionisation_energy_eV": {"ωB97M-V": 9.4, "PBE0-D3(BJ)": 9.16, "r²SCAN-D4": 9.04, "B2GP-PLYP-D3(BJ)": 9.42, "CCSD(T)": 9.53}, "Hartree–Fock_orbitals_[binding_eV,kinetic_eV,electrons]": [[10.0, 31.0, 2, "moved to the ionisation energy"], [11.8, 51.6, 2], [12.7, 38.3, 2], [13.5, 51.6, 4], [13.9, 38.9, 4], [14.1, 28.6, 2], [15.1, 36.0, 2], [15.3, 28.6, 2], [15.7, 34.4, 2], [17.0, 31.3, 4], [17.6, 39.9, 2], [19.0, 39.0, 2], [21.1, 40.1, 2], [25.6, 34.8, 4], [28.9, 41.0, 2], [35.3, 71.6, 2], [36.3, 65.9, 2], [305.8, 435.9, 8], [558.9, 794.5, 4]], "BEB_cross_section_Å²": {"10 eV": 0.0919, "12 eV": 0.428, "15 eV": 1.53, "20 eV": 4.9, "30 eV": 10.3, "50 eV": 15.0, "70 eV": 16.2, "100 eV": 16.1, "200 eV": 13.0, "500 eV": 7.73, "1000 eV": 4.71}, "its_peak": {"eV": 80, "Å²": 16.3}, "BEB_rate_coefficient_for_Maxwellian_electrons_m³_per_s": {"kT = 2 eV": {"value": 2.8e-16, "with_the_methods'_highest_and_lowest_ionisation_energies": [2.7e-16, 3.3e-16]}, "kT = 3 eV": {"value": 2.4e-15, "with_the_methods'_highest_and_lowest_ionisation_energies": [2.4e-15, 2.7e-15]}, "kT = 5 eV": {"value": 1.8e-14, "with_the_methods'_highest_and_lowest_ionisation_energies": [1.7e-14, 1.8e-14]}, "kT = 10 eV": {"value": 1e-13, "with_the_methods'_highest_and_lowest_ionisation_energies": [1e-13, 1e-13]}}, "on_G₀W₀'s_levels": {"G₀W₀_levels_[binding_eV,kinetic_eV,electrons,make-up]": [[9.6, 38.6, 2, "37% O 2p, 27% Ge 4s"], [10.4, 57.2, 2, "70% O 2p, 21% C 2p"], [11.8, 43.9, 2, "41% O 2p, 32% C 2p"], [11.9, 50.7, 2, "73% O 2p"], [12.3, 53.8, 2, "57% O 2p, 20% C 2p"], [12.8, 37.5, 4, "46% C 2p, 28% H 1s"], [13.4, 29.2, 2, "57% C 2p, 41% H 1s"], [14.0, 34.1, 2, "47% C 2p, 28% H 1s"], [14.3, 28.3, 2, "56% C 2p, 32% H 1s"], [14.6, 34.5, 2, "43% C 2p, 26% H 1s"], [15.7, 30.4, 4, "60% C 2p, 22% H 1s"], [16.3, 39.1, 2, "38% C 2p, 34% O 2p"], [17.4, 38.9, 2, "39% O 2p"], [19.0, 40.1, 2, "33% O 2p"], [22.6, 35.5, 4, "46% C 2s, 32% H 1s"], [25.0, 42.8, 2, "51% C 2s"], [30.3, 68.4, 4, "66% O 2s"], [279.9, 435.5, 8, "99% C 1s", "DFT's"], [522.5, 793.8, 4, "100% O 1s", "DFT's"]], "BEB_cross_section_Å²": {"10 eV": 0.0524, "12 eV": 0.479, "15 eV": 2.2, "20 eV": 6.26, "30 eV": 12.2, "50 eV": 17.3, "70 eV": 18.5, "100 eV": 18.1, "200 eV": 14.5, "500 eV": 8.57, "1000 eV": 5.21}, "its_peak": {"eV": 76, "Å²": 18.5}, "BEB_rate_coefficient_for_Maxwellian_electrons_m³_per_s": {"kT = 2 eV": 3.5e-16, "kT = 3 eV": 3.1e-15, "kT = 5 eV": 2.2e-14, "kT = 10 eV": 1.2e-13}, "agreement": "Its first level, at 9.59 eV, is 2% above ωB97M-V's vertical ionisation energy. Its peak is 13% above that on Hartree–Fock's levels, and its rate at kT = 3 eV is 28% above theirs."}, "in_ωB97M-V": {"dipole_moment_D": 2.43, "mean_polarisability_Å³": 13.4}, "atoms_in_ωB97X-D3(BJ)_Å": "Ge 0.000 0.000 0.000; O 0.759 -1.292 0.959; H 0.988 -2.053 0.406; C -0.054 -1.511 -3.830; C -0.357 -0.409 -2.814; C -1.864 -0.142 -2.747; C 0.405 0.871 -3.170; O 0.101 -0.904 -1.545; H -0.579 -2.437 -3.551; H -0.375 -1.214 -4.841; H 1.026 -1.720 -3.851; H -2.254 0.170 -3.728; H -2.396 -1.053 -2.433; H -2.089 0.659 -2.024; H 0.183 1.675 -2.448; H 1.490 0.682 -3.158; H 0.125 1.231 -4.172", "run_times": ["ωB97X-D3(BJ) relaxations of a neutral species, with its vibrations, and its single points in four functionals and with spin–orbit coupling, and its ions at that structure, its Hartree–Fock orbitals and its dipole in small fields, in PySCF (17 atoms): 702 s on 8 vCPUs (AMD EPYC).", "ωB97X-D3(BJ) single points of a neutral and its cation, with the neutral's Hartree–Fock orbitals and G0W0 levels, in PySCF (17 atoms): 69 s on 8 vCPUs (AMD EPYC)."]}